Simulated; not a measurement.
{"title": "Selective deposition: binding and first reactions of EtI [iodoethane] on bare W(110)", "notation": "A star marks what is bound to the surface.", "series": [{"series": "Selective deposition: EtI [iodoethane] on each surface", "what_changes": "the surface"}, {"series": "Selective deposition: each inhibitor on bare W(110)", "what_changes": "the inhibitor"}], "method": {"slab": "The slab was cut from the bulk crystal, with 4 atomic layers. The lowest 2 are held at the bulk's places. For this record DFT relaxed all but the 32 held atoms of the slab's 64 (W₆₄), in a periodic cell of 10.95 by 10.95 Å at 109° (1.13 nm²) that is 25 Å high.", "dft": "Plane-wave PAW DFT, with a cutoff of 510 eV (around which the plane waves fade out), a 3×3 mesh of k-points centred on Γ, Gaussian smearing of 0.2 eV and a dipole correction. Each gas is one molecule in a box, at the same cutoff. Structures were converged on r²SCAN+rVV10's own forces, to 0.03 eV/Å unless a doubt says otherwise, by our optimiser, in which a learned potential only chooses the next point. Each energy is then a single point with a search for lower electronic states, magnetic ones included. The values in optB88-vdW, rev-vdW-DF2 and RPBE are such single points on r²SCAN+rVV10's structures, and not those methods' own minima or saddles. RPBE has no dispersion term, so can put a state that dispersion binds, as it does a large adsorbed molecule, far too high.", "search_for_poses": "Poses of the whole molecule were proposed by the learned potential PET-MAD-S 1.6.0 and another learned potential, from 240 starts and by brief heating. DFT relaxed 6 of the lowest. The bound state is the lowest that stayed whole, of those and of the reactions' own starts, and a lower one may exist.", "search_for_reactions": "The sorts of reaction were chosen by rule, from the molecule's groups and the face's sites. Each was searched with the potential PET-MAD (PET-MAD-S 1.6, learned from r²SCAN without spin), with D3(BJ) added, from many docked starts at a few sites of each kind and from the lowest poses, by climbing from half-made bonds and by driving them. DFT followed the likeliest paths of the likeliest sorts, going by their tops and by how firmly their products are held. A product is its own path's, and a lower one may lie at another site. A saddle has a negative curvature in DFT, and was followed down on both sides. No barrier was searched for between the gas, the bound state and a path's own start. A lower path, or another reaction altogether, may exist.", "warnings": "The optimiser's points go through the program's interface for dynamics, which can warn of a trajectory's energy whenever the search jumps to an unrelated structure. A real change of electronic state at a given structure shows against its single point, and is then listed as a doubt.", "states": "All of these are r²SCAN+rVV10's, unless a key names another method. An atom's number is its place in the cell, and a bonded neighbour is any atom within about 1.3 times the sum of the covalent radii, which at a saddle can be a mere contact. Energies count from the surface before the step, with any arriving gas far away. An imaginary wavenumber is from DFT's curvature along a direction that the optimiser's model gave, so its size is a lower limit. Atoms' moments are Hirshfeld's. Where a molecule has no bound empty level, its LUMO is a state of its box. A d band's centre is taken from 10 eV below the Fermi level to 5 eV above. The dipole is the whole cell's, and is positive where its positive end is on top. Lists of vibrations hold the other atoms still, and so can give a smaller imaginary one. Positions are those of the molecule and the atoms that hold it, with the vacuum along +z."}, "known_errors": ["This method's transition states missed our check against measurements: r²SCAN+rVV10 put 18 of 19, mostly of small molecules on silicon and metals, lower against the gas than experiments do, and was off by 0.38 eV on average (76% of their mean size, or 3.7 decades in a rate at 250 °C), and rev-vdW-DF2 by 0.30 eV (59%). A second check judged r²SCAN+rVV10's mean errors by pass marks that we fixed beforehand. Its measurements are mostly of small molecules, and its desorptions mostly of weakly bound ones, near 200 K. The 55 free-energy barriers to desorption from metals were 22% off, mostly too high, which passes, but is no better than guessing one value for all (rev-vdW-DF2 was 30% off, mostly too low, and misses). Without Au and Ag r²SCAN+rVV10's error is 32%, which would miss. The 31 on bare oxides and graphite were 18% off, which passes (rev-vdW-DF2 was 29% off, and misses). The 20 prefactors of desorption were 1.5 decades off, mostly too high, which only just passes, but is no better than guessing one value for all. The 16 free-energy barriers to a first reaction on metals were 26% off, mostly too low, which misses (rev-vdW-DF2 was 26% off, mostly too low, and misses). The 14 free-energy barriers to a layer's decomposition on metals were 51% off, mostly too high, which misses, and is no better than guessing one value for all (rev-vdW-DF2 was 50% off, and misses). The worst was four times too high, in a perfect layer that left its fragments no free site, and 3 more layers gave no value. The 10 chances that a precursor reacts at a collision were 4.2 decades off, too high in 8, which misses, and is no better than guessing one value for all (rev-vdW-DF2 was 4.0 decades off, too high in 8, and misses). About half of those references are our estimates from the dose that saturates a face, whereas the calculation is for its best site. The 12 chances that H₂ or CH₄ reacts at a collision with a metal were 1.6 decades off, too high in 12, which passes (rev-vdW-DF2 was 1.0 decades off, too high in 10, and passes). The 43 full layers' densities were 27% off, which misses. On metals the outcome was right for 42 of 43 molecules that react on heating, and 18 of 27 that leave whole, which misses. Another 5 of its slowest cases hadn't ended. No rate was checked for a precursor of Mo, Ru or Hf, on a native oxide, or for any precursor on a layer.", "In r²SCAN+rVV10, 39 bound states moved by 0.02 eV on average (1% of the binding), and by 0.2 eV at most. The tops of 34 fastest reactions moved by 0.11 eV (11% of the barrier): four were lower by 0.1 to 0.5 eV, and three were higher, the worst by 0.8 and 1.2 eV. Once a slower reaction's top fell by 0.5 eV, which made it the fastest. Both searches share their potentials and their rules for sites, so they can miss the same path.", "Outside the rates, energies are electronic ones, extrapolated to no smearing, with no zero-point, thermal or entropy terms and no spin–orbit coupling. They hold for this slab and coverage, and the slab's size wasn't varied for this case.", "The face is one ideal slab, without steps, defects or impurities other than any that its description names, and it carries one such molecule in each cell.", "These are calculated steps on ideal slabs, and no forecast of whether or where a film grows, even where the methods agree. A rule that we built on such steps called 22 of 50 published cases of selective deposition rightly (44%), where always saying “no selectivity” gets 25."], "binding": {"value": {"quantity": "adsorption energy, which is negative where it binds. With its sign turned it's the barrier to desorption, if none lies in the way of adsorption", "eV": {"r²SCAN+rVV10": -1.55, "optB88-vdW": -1.3, "rev-vdW-DF2": -1.33, "RPBE": -0.48}, "agreement": "The slab's 3 methods with dispersion agree on the sign, and span 0.25 eV, or 16% of r²SCAN+rVV10's value. RPBE, without dispersion, has the same sign as r²SCAN+rVV10."}, "relaxed_poses_above_the_lowest_in_r²SCAN+rVV10_eV": "0.00 (it reacted), 0.10 (it reacted), 2.00, 2.01, 2.01, 2.07. These are the relaxations' own energies, before any search for a lower magnetic state.", "held_by": "2 bonds between its I and the face's W", "shortest_distances_Å": {"its I to the face's W": 2.81}, "its_most_stretched_bond": "C–I, by 4%", "states": {"the surface alone": {"bonded_neighbours_Å": {"W52": "10 W at 2.68 to 3.16", "W64": "10 W at 2.68 to 3.16"}, "bader_charges_e": {"W52": -0.06, "W64": -0.06}, "work_function_eV": 4.99, "d_band_centres_from_the_fermi_level_eV": {"W52": -0.2, "W64": -0.2}, "dipole_e_Å": 0.06}, "the free molecule": {"bonded_neighbours_Å": {"I67": "C66 2.17"}, "bader_charges_e": {"I67": -0.05}, "homo_lumo_gap_eV": {"r²SCAN+rVV10": 4.81}}, "the bound molecule": {"bonded_neighbours_Å": {"W52": "10 W at 2.71 to 3.20, I67 2.81", "W64": "10 W at 2.71 to 3.19, I67 2.82", "I67": "C66 2.26, W52 2.81, W64 2.82"}, "bader_charges_e": {"W52": 0.04, "W64": 0.04, "I67": -0.06, "sum over the atoms from the gas": -0.06}, "work_function_eV": 4.0, "dipole_e_Å": 0.67}}, "vibrations": {"method": "r²SCAN+rVV10, harmonic, with imaginary wavenumbers written as negative", "moving_atoms": "C2H5I", "zero_point_energy_less_the_reactants_eV": -0.02, "wavenumbers_per_cm": [3120, 3091, 3046, 3011, 2976, 1467, 1460, 1436, 1387, 1224, 1160, 1051, 947, 924, 715, 389, 240, 224, 124, 108, 76, 60, 47, 33]}, "positions_Å": "W52 4.59 2.57 12.69; W64 1.79 2.60 12.69; C65 1.69 4.74 16.50; C66 3.11 4.36 16.20; I67 3.20 2.38 15.12; H68 1.08 4.78 15.59; H69 1.66 5.73 16.95; H70 1.22 4.04 17.20; H71 3.73 4.19 17.08; H72 3.61 5.02 15.49"}, "reactions": [{"sort": "a reaction in which its C–I bond parts", "equation": "EtI → C₂H₅* + I*", "reacting_bonds": {"where_the_path's_search_began": "as in a pose that reacted while it was relaxed", "bonds_to_break": ["C66–I67"], "pairs_that_the_search_drew_together": ["I67–W61", "C66–W55"]}, "outcome": "One saddle was found on the path.", "values": [{"quantity": "barrier, from the bound molecule to the highest saddle", "eV": {"r²SCAN+rVV10": 0.19, "optB88-vdW": 0.18, "rev-vdW-DF2": 0.2, "RPBE": 0.17}, "agreement": "The slab's 3 methods with dispersion span 0.02 eV, or 11% of r²SCAN+rVV10's value."}, {"quantity": "energy of the highest saddle, from the reactants apart", "eV": {"r²SCAN+rVV10": -1.36, "optB88-vdW": -1.11, "rev-vdW-DF2": -1.13, "RPBE": -0.31}, "agreement": "The slab's 3 methods with dispersion agree on the sign, and span 0.25 eV, or 18% of r²SCAN+rVV10's value. RPBE, without dispersion, has the same sign as r²SCAN+rVV10."}, {"quantity": "reaction energy with all the products on the surface, from the reactants apart", "eV": {"r²SCAN+rVV10": -3.79, "optB88-vdW": -3.1, "rev-vdW-DF2": -3.28, "RPBE": -2.01}, "agreement": "The slab's 3 methods with dispersion agree on the sign, and span 0.69 eV, or 18% of r²SCAN+rVV10's value. RPBE, without dispersion, has the same sign as r²SCAN+rVV10."}], "states": [{"state": "the path's start", "is": "a minimum", "energy_eV": -1.55, "lengths_Å": {"C66–I67": 2.26, "I67–W61": 3.51, "C66–W55": 4.96}, "bonded_neighbours_Å": {"W55": "10 W at 2.67 to 3.16", "W61": "10 W at 2.64 to 3.21", "C66": "H71 1.09, H72 1.09, C65 1.50, I67 2.26", "I67": "C66 2.26, W50 2.81, W62 2.81"}, "bader_charges_e": {"W55": -0.06, "W61": -0.06, "C66": -0.15, "I67": -0.06, "sum over the atoms from the gas": -0.07}, "work_function_eV": 4.01, "dipole_e_Å": 0.67, "other_bonds_since_the_reactants": "W50–I67 and W62–I67 formed"}, {"state": "the saddle", "is": "a saddle", "energy_eV": -1.36, "lengths_Å": {"C66–I67": 2.63, "I67–W61": 3.08, "C66–W55": 5.23}, "imaginary_wavenumber_per_cm": 185, "bonded_neighbours_Å": {"W55": "10 W at 2.67 to 3.16", "W61": "10 W at 2.67 to 3.22, I67 3.08", "C66": "H71 1.08, H72 1.09, C65 1.48, I67 2.63", "I67": "C66 2.63, W62 2.80, W50 2.81, W61 3.08"}, "bader_charges_e": {"W55": -0.05, "W61": -0.01, "C66": -0.1, "I67": -0.28, "sum over the atoms from the gas": -0.24}, "moments_muB": {"cell": 0.59, "W55": -0.01, "W61": 0.09, "C66": 0.39, "I67": 0.0}, "work_function_eV": 4.17, "dipole_e_Å": 0.57, "other_bonds_since_the_reactants": "W50–I67 and W62–I67 formed"}, {"state": "the path's end", "is": "a minimum", "energy_eV": -3.79, "lengths_Å": {"C66–I67": 4.52, "I67–W61": 2.84, "C66–W55": 4.37}, "bonded_neighbours_Å": {"W55": "10 W at 2.68 to 3.17", "W61": "10 W at 2.67 to 3.21, I67 2.84", "C66": "H71 1.13, H72 1.14, C65 1.53, W51 2.30, W63 2.38, W52 2.42", "I67": "W61 2.84, W50 2.85, W62 2.85"}, "bader_charges_e": {"W55": -0.04, "W61": 0.03, "C66": -0.52, "I67": -0.44, "sum over the atoms from the gas": -0.99}, "work_function_eV": 4.07, "dipole_e_Å": 0.63, "other_bonds_since_the_reactants": "W50–I67, W51–C66, W51–H71, W52–C66, W52–H72, W62–I67, W63–C65, W63–C66 and 1 more formed"}], "vibrations_at_its_top": {"method": "r²SCAN+rVV10, harmonic, with imaginary wavenumbers written as negative", "moving_atoms": "C2H5I", "zero_point_energy_less_the_reactants_eV": -0.08, "wavenumbers_per_cm": [3187, 3089, 3082, 2989, 2931, 1459, 1449, 1445, 1371, 1201, 1072, 994, 832, 808, 576, 189, 174, 127, 82, 69, 57, 40, 32, -181]}, "positions_Å": {"the saddle": "W50 2.77 7.75 12.67; W55 4.57 10.33 12.63; W61 0.91 5.12 12.65; W62 -0.05 7.77 12.68; C65 -0.19 9.69 16.51; C66 1.22 9.23 16.50; I67 1.35 7.07 15.00; H68 -0.83 9.05 17.11; H69 -0.60 9.73 15.49; H70 -0.25 10.71 16.91; H71 1.64 8.80 17.41; H72 1.93 9.77 15.88", "the path's end": "W50 2.77 7.75 12.67; W51 1.86 10.30 12.63; W52 0.88 12.91 12.67; W55 4.55 10.33 12.63; W61 0.90 5.14 12.67; W62 -0.05 7.76 12.67; W63 -0.89 10.33 12.75; C65 -0.55 10.73 15.20; C66 0.63 11.20 14.36; I67 1.36 6.77 14.94; H68 -0.30 9.87 15.82; H69 -1.52 10.41 14.65; H70 -0.95 11.54 15.82; H71 1.56 10.66 14.73; H72 0.84 12.28 14.65"}}, {"sort": "scission of its C–I bond", "equation": "EtI → C₂H₄* + I* + H*, in which further bonds part too", "reacting_bonds": {"where_the_path's_search_began": "over one W atom", "bonds_to_break": ["C66–I67"], "pairs_that_the_search_drew_together": ["C66–W50", "I67–W50"]}, "outcome": "One saddle was found on the path.", "doubts": ["Some of these results are doubtful; see the notes after them."], "values": [{"quantity": "barrier, from the bound molecule to the highest saddle", "eV": {"r²SCAN+rVV10": 0.17, "optB88-vdW": 0.23, "rev-vdW-DF2": 0.19, "RPBE": 0.34}, "agreement": "The slab's 3 methods with dispersion span 0.06 eV, or 35% of r²SCAN+rVV10's value."}, {"quantity": "energy of the highest saddle, from the reactants apart", "eV": {"r²SCAN+rVV10": -1.38, "optB88-vdW": -1.07, "rev-vdW-DF2": -1.14, "RPBE": -0.14}, "agreement": "The slab's 3 methods with dispersion agree on the sign, and span 0.31 eV, or 22% of r²SCAN+rVV10's value. RPBE, without dispersion, has the same sign as r²SCAN+rVV10."}, {"quantity": "reaction energy with all the products on the surface, from the reactants apart", "eV": {"r²SCAN+rVV10": -4.61, "optB88-vdW": -3.73, "rev-vdW-DF2": -3.98, "RPBE": -2.61}, "agreement": "The slab's 3 methods with dispersion agree on the sign, and span 0.88 eV, or 19% of r²SCAN+rVV10's value. RPBE, without dispersion, has the same sign as r²SCAN+rVV10."}], "notes": ["Where two minima follow each other on the path, the saddle between them wasn't located. They can differ in conformation or in bonding.", "In the potential, 4 of the 21 paths that were found reached the product with no saddle."], "states": [{"state": "the saddle", "is": "a saddle", "energy_eV": -1.38, "lengths_Å": {"C66–I67": 2.69, "C66–W50": 4.29, "I67–W50": 2.8}, "imaginary_wavenumber_per_cm": 125, "bonded_neighbours_Å": {"W50": "10 W at 2.70 to 3.21, I67 2.80", "C66": "H71 1.08, H72 1.08, C65 1.43", "I67": "W62 2.78, W50 2.80, W61 3.05"}, "bader_charges_e": {"W50": 0.06, "C66": -0.1, "I67": -0.3, "sum over the atoms from the gas": -0.37}, "moments_muB": {"cell": 0.19, "W50": -0.01, "C66": 0.17, "I67": 0.0}, "work_function_eV": 4.17, "dipole_e_Å": 0.57, "other_bonds_since_the_reactants": "W61–I67 and W62–I67 formed"}, {"state": "the path's end", "is": "a minimum", "energy_eV": -4.61, "lengths_Å": {"C66–I67": 4.19, "C66–W50": 3.5, "I67–W50": 2.87}, "bonded_neighbours_Å": {"W50": "10 W at 2.66 to 3.18, I67 2.87", "C66": "H71 1.09, H72 1.13, C65 1.51, W51 2.17, W55 2.49", "I67": "W61 2.84, W62 2.87, W50 2.87"}, "bader_charges_e": {"W50": 0.07, "C66": -0.4, "I67": -0.42, "sum over the atoms from the gas": -1.78}, "work_function_eV": 4.24, "dipole_e_Å": 0.52, "other_bonds_since_the_reactants": "W51–C65, W51–C66, W51–H69, W52–C65, W55–C66, W55–H72, W56–C65, W56–H70 and 4 more formed, and C65–H69 parted"}], "notes_on_the_results": {"doubts": ["By the path's end, W51–C65, W51–H69, W52–C65, W56–C65, W62–H69 and W63–H69 formed, and C65–H69 parted too. The energies include that.", "The single point of the saddle has a force of 0.12 eV/Å, where the run that made its structure had 0.03. That run had no spin, and the single point has moments."]}}, {"sort": "scission of one of its C–H bonds", "equation": "EtI → C₂H₄* + I* + H*, in which further bonds part too", "reacting_bonds": {"where_the_path's_search_began": "at a C bonded to one C and three H, over one W atom", "bonds_to_break": ["C65–H68"], "pairs_that_the_search_drew_together": ["H68–W52", "C65–W52"]}, "outcome": "One saddle was found on the path.", "doubts": ["Some of these results are doubtful; see the notes after them."], "values": [{"quantity": "barrier, from the bound molecule to the highest saddle", "eV": {"r²SCAN+rVV10": 0.18, "optB88-vdW": 0.24, "rev-vdW-DF2": 0.2, "RPBE": 0.36}, "agreement": "The slab's 3 methods with dispersion span 0.06 eV, or 33% of r²SCAN+rVV10's value."}, {"quantity": "energy of the highest saddle, from the reactants apart", "eV": {"r²SCAN+rVV10": -1.37, "optB88-vdW": -1.06, "rev-vdW-DF2": -1.13, "RPBE": -0.12}, "agreement": "The slab's 3 methods with dispersion agree on the sign, and span 0.31 eV, or 23% of r²SCAN+rVV10's value. RPBE, without dispersion, has the same sign as r²SCAN+rVV10."}, {"quantity": "reaction energy with all the products on the surface, from the reactants apart", "eV": {"r²SCAN+rVV10": -4.61, "optB88-vdW": -3.73, "rev-vdW-DF2": -3.97, "RPBE": -2.6}, "agreement": "The slab's 3 methods with dispersion agree on the sign, and span 0.88 eV, or 19% of r²SCAN+rVV10's value. RPBE, without dispersion, has the same sign as r²SCAN+rVV10."}], "states": [{"state": "the saddle", "is": "a saddle", "energy_eV": -1.37, "lengths_Å": {"C65–H68": 1.22, "H68–W52": 2.15, "C65–W52": 2.96}, "imaginary_wavenumber_per_cm": 122, "bonded_neighbours_Å": {"W52": "H68 2.15, 10 W at 2.70 to 3.20", "C65": "H69 1.09, H70 1.09, H68 1.22, C66 1.44", "H68": "C65 1.22, W52 2.15"}, "bader_charges_e": {"W52": 0.04, "C65": -0.06, "H68": -0.07, "sum over the atoms from the gas": -0.37}, "work_function_eV": 4.16, "dipole_e_Å": 0.58, "other_bonds_since_the_reactants": "W53–I67, W56–I67 and W57–I67 formed, and C66–I67 parted"}, {"state": "the path's end", "is": "a minimum", "energy_eV": -4.61, "lengths_Å": {"C65–H68": 3.34, "H68–W52": 2.06, "C65–W52": 2.42}, "bonded_neighbours_Å": {"W52": "H68 2.06, C66 2.17, C65 2.42, 10 W at 2.69 to 3.23", "C65": "H69 1.10, H70 1.16, C66 1.51, W63 2.35, W52 2.42, W64 2.45", "H68": "W49 1.89, W53 2.03, W52 2.06"}, "bader_charges_e": {"W52": 0.46, "C65": -0.51, "H68": -0.49, "sum over the atoms from the gas": -1.78}, "work_function_eV": 4.24, "dipole_e_Å": 0.53, "other_bonds_since_the_reactants": "W49–H68, W51–C66, W51–H71, W52–C66, W53–I67, W53–H68, W56–I67, W57–I67 and 3 more formed, and C66–I67 parted"}], "notes_on_the_results": {"doubts": ["By the path's end, W51–C66, W52–C66, W53–I67, W56–I67 and W57–I67 formed, and C66–I67 parted too. The energies include that."]}}], "rates": {"about": "Rates are by transition-state theory, from each named method's energies on r²SCAN+rVV10's structures, with a value for each temperature. The spread is the range of the methods' logarithms. rev-vdW-DF2 and optB88-vdW are close kin, so their agreement shows little. Gases are ideal, with their translation, rigid rotation, symmetry number and spin. Calculated vibrations are r²SCAN+rVV10's harmonic ones, of the whole molecule and of the surface's light atoms that it engages. A small imaginary one counts as real, and any under 50 cm⁻¹ is raised to that. Estimated vibrations come from a rule of ours, which turns a gas's rigid motions into soft vibrations and is fitted to calculated ones, so their prefactors are only typical ones. On 919 calculated states, most of them outside that fit, it misses the free energy's thermal part by 12% on average (about 13-fold in a rate at 280 °C), and by far more with bulky ligands, so it's shifted to match a like calculated state where there is one. Every site is taken to cover 0.2 nm², to match the calculated one, to ignore its neighbours and to trap each molecule that strikes it while it's empty. Desorption follows from that by detailed balance. “At once” marks a constant over kT/h, about 10¹³ s⁻¹, where this theory fails and no spread is given. A reaction's rate is how fast an unreacted site is converted for good, if that were its only reaction. A product can fall back until its by-product leaves, or until a further step uses it up, which is assumed to take a second. Only the time that a site spends unreacted is counted, so a rate can exceed that step's. An H atom that splits off an arriving molecule on a metal is assumed not to return. The rate includes the wait for a molecule, so it can't exceed the collisions, and methods that all reach that limit may still differ on the barrier. Tunnelling, other conformers and a weakly bound molecule's free gliding are left out, so the spread isn't the whole error. These are single steps on an ideal face, and not rates of growth.", "celsius": [150, 250, 350, 450], "gas_pressure_Pa": 10, "log10_collisions_with_a_site_per_second": [4.3, 4.3, 4.2, 4.2], "the_whole_molecule": {"vibrations": "calculated", "entropy_of_adsorption_J_per_mol_K_at_250_C_and_1_bar": -159, "desorption": {"log10_prefactor_per_second_at_250_C": 16.3, "arrhenius_activation_energy_eV_at_250_C": {"r²SCAN+rVV10": 1.47, "rev-vdW-DF2": 1.25, "optB88-vdW": 1.22}, "log10_rate_constant_per_second": {"r²SCAN+rVV10": [-1.2, 2.2, 4.4, 6.0], "rev-vdW-DF2": [1.4, 4.3, 6.2, 7.6], "optB88-vdW": [1.8, 4.6, 6.5, 7.8], "spread": [3.0, 2.4, 2.1, 1.8]}}, "log10_share_of_sites_taken_if_it_did_not_react": {"r²SCAN+rVV10": [0.0, 0.0, -0.4, -1.8], "rev-vdW-DF2": [0.0, -0.3, -2.0, -3.4], "optB88-vdW": [0.0, -0.5, -2.3, -3.6], "spread": [0.0, 0.5, 1.9, 1.8]}}, "reactions": [{"equation": "EtI → C₂H₅* + I*", "vibrations": "calculated and estimated", "over_its_transition_state_from_the_bound_molecule": {"log10_prefactor_per_second_at_250_C": 13.6, "arrhenius_activation_energy_eV_at_250_C": {"r²SCAN+rVV10": 0.16, "rev-vdW-DF2": 0.17, "optB88-vdW": 0.16}, "log10_rate_constant_per_second": {"r²SCAN+rVV10": [11.7, 12.1, 12.3, 12.5], "rev-vdW-DF2": [11.6, 12.0, 12.2, 12.4], "optB88-vdW": [11.8, 12.1, 12.4, 12.5], "spread": [0.2, 0.1, 0.2, 0.1]}}, "log10_reverse_rate_constant_per_second": {"r²SCAN+rVV10": [-15.2, -9.3, -5.3, -2.4], "rev-vdW-DF2": [-11.9, -6.6, -3.1, -0.5], "optB88-vdW": [-9.9, -5.0, -1.7, 0.7], "spread": [5.3, 4.3, 3.6, 3.1]}, "log10_chance_that_a_colliding_molecule_reacts_before_it_leaves": {"r²SCAN+rVV10": [0.0, 0.0, 0.0, 0.0], "rev-vdW-DF2": [0.0, 0.0, 0.0, 0.0], "optB88-vdW": [0.0, 0.0, 0.0, 0.0], "spread": [0.0, 0.0, 0.0, 0.0]}, "log10_rate_per_site_per_second_if_it_were_the_only_reaction": {"r²SCAN+rVV10": [4.3, 4.3, 4.2, 4.2], "rev-vdW-DF2": [4.3, 4.3, 4.2, 4.2], "optB88-vdW": [4.3, 4.3, 4.2, 4.2], "spread": [0.0, 0.0, 0.0, 0.0]}}, {"equation": "EtI → C₂H₄* + I* + H*, in which further bonds part too", "vibrations": "calculated", "over_its_transition_state_from_the_bound_molecule": {"log10_prefactor_per_second_at_250_C": 12.5, "arrhenius_activation_energy_eV_at_250_C": {"r²SCAN+rVV10": 0.07, "rev-vdW-DF2": 0.09, "optB88-vdW": 0.12}, "log10_rate_constant_per_second": {"r²SCAN+rVV10": [11.7, 11.9, 12.0, 12.1], "rev-vdW-DF2": [11.5, 11.7, 11.8, 11.9], "optB88-vdW": [11.1, 11.4, 11.6, 11.7], "spread": [0.6, 0.5, 0.4, 0.4]}}, "log10_reverse_rate_constant_per_second": {"r²SCAN+rVV10": [-25.4, -17.8, -12.6, -8.9], "rev-vdW-DF2": [-20.7, -14.0, -9.4, -6.1], "optB88-vdW": [-18.6, -12.3, -8.0, -4.9], "spread": [6.8, 5.5, 4.6, 4.0]}, "log10_chance_that_a_colliding_molecule_reacts_before_it_leaves": {"r²SCAN+rVV10": [0.0, 0.0, 0.0, 0.0], "rev-vdW-DF2": [0.0, 0.0, 0.0, 0.0], "optB88-vdW": [0.0, 0.0, 0.0, 0.0], "spread": [0.0, 0.0, 0.0, 0.0]}, "log10_rate_per_site_per_second_if_it_were_the_only_reaction": {"r²SCAN+rVV10": [4.3, 4.3, 4.2, 4.2], "rev-vdW-DF2": [4.3, 4.3, 4.2, 4.2], "optB88-vdW": [4.3, 4.3, 4.2, 4.2], "spread": [0.0, 0.0, 0.0, 0.0]}}, {"equation": "EtI → C₂H₄* + I* + H*, in which further bonds part too", "vibrations": "calculated and estimated", "over_its_transition_state_from_the_bound_molecule": {"log10_prefactor_per_second_at_250_C": 12.4, "log10_rate_constant_per_second": {"r²SCAN+rVV10": [11.5, 11.7, 11.8, 11.9], "rev-vdW-DF2": [11.3, 11.5, 11.7, 11.8], "optB88-vdW": [10.8, 11.1, 11.3, 11.5], "spread": [0.7, 0.6, 0.5, 0.4]}}, "log10_rate_per_site_per_second_if_it_were_the_only_reaction": {"r²SCAN+rVV10": [4.3, 4.3, 4.2, 4.2], "rev-vdW-DF2": [4.3, 4.3, 4.2, 4.2], "optB88-vdW": [4.3, 4.3, 4.2, 4.2], "spread": [0.0, 0.0, 0.0, 0.0]}}]}, "run_times": ["placing of the adsorbate's starts, by geometry alone: 5 s on 4 vCPUs (Intel Xeon).", "relaxations with a learned potential, and not DFT, 2 runs (72 atoms): 3 to 21 s each on one shared H100.", "anneals by molecular dynamics, and relaxations with a learned potential, and not DFT, 4 runs (72 atoms): 21 to 68 s each on one shared H100.", "search for poses with the learned potential PET-MAD-S 1.6.0 and D3 (72 atoms): 631 s on 16 vCPUs (Intel Xeon).", "r²SCAN+rVV10 relaxation, with the learned potential PET-MAD choosing the steps, 10 runs (64 to 72 atoms): 85 to 444 s each on 16 vCPUs (AMD EPYC).", "r²SCAN+rVV10 single point, with a search for lower electronic states, 15 runs (64 to 72 atoms): 483 to 3,244 s each on 16 vCPUs (AMD EPYC, Intel Xeon).", "r²SCAN+rVV10 relaxation of a molecule in the DFT code, with the learned potential PET-MAD choosing the steps (8 atoms): 19 s on 8 vCPUs (AMD EPYC).", "r²SCAN+rVV10 single point of a molecule in the DFT code, with a search for lower electronic states (8 atoms): 19 s on 8 vCPUs (AMD EPYC).", "search for the step's paths with the learned potential PET-MAD and D3(BJ), 2 runs (72 atoms): 1,446 to 1,580 s each on 32 vCPUs (AMD EPYC, Intel Xeon).", "r²SCAN+rVV10 search for saddles and their ends in the DFT code, with the learned potential PET-MAD choosing the steps, 4 runs (72 atoms): 1,249 to 10,641 s each on 32 vCPUs (AMD EPYC, Intel Xeon).", "rev-vdW-DF2 single point of a molecule in the DFT code, with a search for lower electronic states (8 atoms): 13 s on 8 vCPUs (AMD EPYC).", "optB88-vdW single point of a molecule in the DFT code, with a search for lower electronic states (8 atoms): 13 s on 8 vCPUs (AMD EPYC).", "RPBE single point of a molecule in the DFT code, with a search for lower electronic states (8 atoms): 10 s on 8 vCPUs (AMD EPYC).", "rev-vdW-DF2 single point, with a search for lower electronic states, 2 runs (64 to 72 atoms): 237 to 319 s each on 16 vCPUs (AMD EPYC).", "optB88-vdW single point, with a search for lower electronic states, 2 runs (64 to 72 atoms): 236 to 308 s each on 16 vCPUs (AMD EPYC).", "RPBE single point, with a search for lower electronic states, 2 runs (64 to 72 atoms): 229 to 255 s each on 16 vCPUs (AMD EPYC).", "rev-vdW-DF2 single points on 3 structures in the DFT code, with a search for lower electronic states, 2 runs (72 atoms): 512 to 690 s each on 32 vCPUs (AMD EPYC, Intel Xeon).", "optB88-vdW single points on 3 structures in the DFT code, with a search for lower electronic states, 2 runs (72 atoms): 497 to 685 s each on 32 vCPUs (AMD EPYC, Intel Xeon).", "RPBE single points on 3 structures in the DFT code, with a search for lower electronic states, 2 runs (72 atoms): 493 to 919 s each on 32 vCPUs (AMD EPYC, Intel Xeon).", "rev-vdW-DF2 single points on 3 structures in the DFT code, with a search for lower electronic states (72 atoms): 3,029 s on 16 vCPUs (Intel Xeon).", "optB88-vdW single points on 3 structures in the DFT code, with a search for lower electronic states (72 atoms): 978 s on 16 vCPUs (AMD EPYC).", "RPBE single points on 3 structures in the DFT code, with a search for lower electronic states (72 atoms): 929 s on 16 vCPUs (AMD EPYC).", "r²SCAN+rVV10 single point, with a search for lower electronic states, 3 runs (72 atoms): 264 to 786 s each on 32 vCPUs (AMD EPYC, Intel Xeon).", "r²SCAN+rVV10 force constants by finite differences in the DFT code, 8 runs (72 atoms): 794 to 2,791 s each on 16 vCPUs (AMD EPYC, Intel Xeon).", "r²SCAN+rVV10 force constants by finite differences in the DFT code (8 atoms): 131 s on 8 vCPUs (AMD EPYC).", "r²SCAN+rVV10 force constants by finite differences in the DFT code, 2 runs (72 atoms): 1,276 to 3,695 s each on 32 vCPUs (AMD EPYC, Intel Xeon)."]}